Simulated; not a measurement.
{"formula": "ScTiS", "space_group": "P4/nmm", "property": "Bader charges", "method": {"name": "r²SCAN, with Bader's analysis of the density", "program": "our DFT code", "known_error": "In our tests on over 100 crystals, our DFT code's and VASP's mean charges of an element differed by 0.01 e in the median, and by about 0.3 e at most, in perchlorates, where our DFT code's match a calculation with all the electrons."}, "notes": ["A Bader charge is not an oxidation state: in a salt it's usually smaller, and in an alloy it also counts how the atoms share the space.", "Our own script averages the atoms' charges, and gives any maximum of the density on a bond between two like atoms of a non-metal or metalloid to those atoms.", "Electrons between the atoms, as in an electride, count as an atom's unless the density has a maximum there.", "The remaining notes are on the crystal's structure and ground state.", "r²SCAN can give a metal moments that are too large, or that the real one lacks, and can choose the wrong order."], "values": {"mean_charges_e": {"Sc": 1.56, "Ti": -0.07, "S": -1.49}, "mean_basin_volumes_Å3": {"Sc": 11.3, "Ti": 20.0, "S": 23.2}}, "structure": {"origin_choice": 2, "cell": {"a": 3.61, "c": 8.364}, "sites": [["Sc", "2c", 0.25, 0.25, 0.1922], ["Ti", "2c", 0.25, 0.25, 0.5641], ["S", "2c", 0.25, 0.25, 0.8622]], "relaxed_in": "r²SCAN", "starting_structure": "a calculated one from the Alexandria database"}, "ground_state": {"method": "r²SCAN", "program": "our DFT code", "energy_above_hull_meV_per_atom": 57, "magnetic_order": "antiferromagnetic"}, "run_times": {"this_property": ["Our DFT code, r²SCAN single point with Bader charges (12 atoms, 392 k-points, spin-polarised): 28 s on 16 vCPUs (Intel Xeon)."]}}